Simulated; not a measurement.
{"fragment": "Si(CH3)2", "formula": "SiC2H6", "face": "Co(0001)", "about": "Part of a network of reactions for the thermal atomic layer deposition of Co on itself. The slab was cut from the crystal at rev-vdW-DF2's lattice (a = 2.478, c = 4.003 Å), and is 6.0 Å thick, with its lowest 50% of atoms held. It's a magnet in rev-vdW-DF2, with up to 1.7 μB on an atom, and the learned potentials that proposed its structures take no spin. In rev-vdW-DF2's tests of this slab with Cl, CO and an adatom, a finer k-mesh than the energies' moved an energy of adsorption by up to 0.02 eV (1.2%), a wider cell (where the site was the same) by 0.01 eV (0.7%), and more held layers by 0.02 eV (0.9%), where the percentages are of those energies' mean size. r²SCAN+rVV10 makes the clean slab a stronger magnet than rev-vdW-DF2 does (1.80 μB an atom against 1.67), and can stand apart on it: counted from CH₄ and H₂, it puts a C atom 0.67 eV higher, against at most 0.13 on the pure metals without spin.", "method": "Plane-wave PAW DFT. rev-vdW-DF2 made the structures and vibrations, from starts that learned potentials proposed, and r²SCAN+rVV10, optB88-vdW and RPBE are single points on those structures. optB88-vdW is close kin to rev-vdW-DF2, so their agreement shows little, and RPBE has no dispersion, so it binds large fragments too weakly. A star marks what is adsorbed. Each fragment is alone in its cell on a clean face, where a film that grows is crowded and rough. Energies are electronic, with no zero-point energy unless they say so. The slab is Co64, with its lowest 32 atoms held, in a cell of 0.85 nm² by 22.5 Å, with a dipole correction. Its k-mesh is 2×2 shifted for structures and 3×3 shifted for energies, which are extrapolated from a Gaussian smearing of 0.2 eV. Each energy had a search for lower electronic states. rev-vdW-DF2's also tested for a magnet, and the other methods have spin only where it found one. Free molecules and solids were relaxed in rev-vdW-DF2 too, in cells and meshes of their own, and each method has one cutoff for them and the slab. Atoms count as bonded within 1.22 times the sum of their covalent radii plus 0.1 Å, and hollows of different stacking aren't told apart. Wavenumbers are with the slab held still, so by the reduced mass the stretch of a bond to one of its atoms is too low, by up to about half where that atom is much the lighter.", "search": "The learned potential PET-MAD relaxed 112 starts, which were made by docking it at random sites. It then tried 64 changes to the lowest. Another learned potential relaxed 144 more starts. DFT relaxed 5 of the proposed structures.", "known_errors": ["Against 9 binding energies of H, O and small molecules on Ru, Rh and Ir, derived from measurements, the mean absolute error was 0.33 eV (29% of the mean size) in rev-vdW-DF2, 0.49 (43%) in r²SCAN+rVV10, 0.33 (29%) in optB88-vdW and 0.29 (25%) in RPBE. In rev-vdW-DF2, all of them were too strong. RPBE's error is mostly that of NH₃ and two alkanes, which it binds too weakly or not at all. In rev-vdW-DF2, 7 differences between them of over 0.2 eV (0.61 on average) were 25% off, and 100% had the right sign. So rev-vdW-DF2 missed our pass mark (0.2 eV and 25%, with differences under 50% off and 85% right in sign). Trends between faces are barely tested. No measured case had a halogen, a precursor or a large ligand, or was on Mo or a compound.", "A random 75 early fragments were searched again, about three times as hard and from another seed. In rev-vdW-DF2 that found a state over 0.1 eV lower (3% of a mean formation energy) in 6 of them, by at most 0.8 eV. The larger ones among them had had about 50 to 65 starts on PET-MAD, where later ones have 112."], "formation_energy_eV": {"reaction": "2 CH4(g) + SiH4(g) → Si(CH3)2* + 3 H2(g)", "rev-vdW-DF2": -0.54, "r²SCAN+rVV10": -0.48, "optB88-vdW": -0.49, "RPBE": 0.42, "range": "0.96 eV, 199% of their mean size (0.06 eV without RPBE)", "signs": "differ, but only by RPBE's"}, "in_rev-vdW-DF2": {"bonded": "Si to 3 Co", "bonds_to_the_slab_Å": {"Si5–Co(s)": [2.29, 2.29, 2.85]}, "own_bonds_Å": {"C1–H2": 1.1, "C1–H3": 1.1, "C1–H4": 1.1, "C1–Si5": 1.9, "Si5–C6": 1.9, "C6–H7": 1.1, "C6–H8": 1.1, "C6–H9": 1.1}, "bader_charge_e": 0.3, "bader_charges_e": {"C1": -0.7, "H2": 0.02, "H3": 0.01, "H4": 0.02, "Si5": 1.61, "C6": -0.7, "H7": 0.02, "H8": 0.02, "H9": 0.01}, "work_function_eV": {"clean": 5.21, "with_it": 4.6}, "d_band_centre_of_the_bonded_atoms_when_clean_eV": -1.39, "moment_of_the_cell_μB": {"clean": 106.89, "with_it": 105.76}, "largest_move_of_a_slab_atom_Å": 0.04, "wavenumbers_cm-1": "38 78 97 127 142 149 185 199 292 635 644 679 709 712 835 1211 1223 1374 1375 1388 1392 2906 2909 2981 2985 2990 2992", "structure_Å": "C1 0.00 0.00 3.09; H2 -0.49 -0.75 3.74; H3 0.84 -0.49 2.57; H4 0.41 0.80 3.72; Si5 -1.30 0.75 1.92; C6 -2.58 1.48 3.11; H7 -2.98 0.68 3.76; H8 -2.09 2.23 3.76; H9 -3.42 1.97 2.60; Co(s) -1.95 -0.35 0.02; Co(s) -0.68 1.86 0.02; Co(s) 0.54 -0.31 0.01"}, "run_times": ["a search for a fragment's poses with the learned potential PET-MAD (73 atoms): 443 s on 16 vCPUs (AMD EPYC).", "relaxations with a learned potential, and not DFT (73 atoms): 18 s on one shared H100.", "rev-vdW-DF2 relaxation of a slab, 6 runs (64 to 73 atoms): 82 to 654 s each on 16 vCPUs (AMD EPYC, Intel Xeon).", "rev-vdW-DF2 single point on a slab, with a search for lower electronic states, 3 runs (64 to 73 atoms): 138 to 294 s each on 16 vCPUs (AMD EPYC, Intel Xeon).", "r²SCAN+rVV10 single point on a slab, with a search for lower electronic states, 2 runs (64 to 73 atoms): 241 to 917 s each on 16 vCPUs (AMD EPYC, Intel Xeon).", "optB88-vdW single point on a slab, with a search for lower electronic states, 2 runs (64 to 73 atoms): 230 to 277 s each on 16 vCPUs (Intel Xeon).", "RPBE single point on a slab, with a search for lower electronic states, 2 runs (64 to 73 atoms): 124 s each on 16 vCPUs (AMD EPYC).", "rev-vdW-DF2 force constants of an adsorbate by finite differences in the DFT code, 2 runs (73 atoms): 972 to 1,244 s each on 16 vCPUs (Intel Xeon)."]}